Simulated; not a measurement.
{"series": "Sharp joins with Si-terminated CoSi2(111)", "what_changes": "the other conductor, and with it the match of the lattices", "about": "These values are gathered from the members' own records, and the series may have further members that aren't given here. A pair of members is compared in the methods that have both. The methods disagree on it if two put it in opposite orders, each by more than any stated margin, and it's otherwise too close to tell if one is within that margin. Signs are counted likewise. A percentage is null where the mean size is within the margin. Agreement between methods doesn't show that they're right.", "quantities": [{"quantity": "the specific resistance at 300 K, in fΩ m²"}, {"quantity": "the work of adhesion (the least, where several interfaces were parted), in J/m²", "methods_and_checks": ["Plane-wave DFT, at 0 K, with the other methods as single points. Works of adhesion missed our lab check, on 12 similar pairs, nearly all with Cu. Clean cells at 0 K differed from the measurements, most of which were made hot, by 99% of their size on average (10 too high)."], "members": [{"member": "Cu(111)", "note": "9:4 cells of Cu:CoSi2, with their closest rows 0° apart and strains of up to 0.5%.", "r²SCAN": 2.65, "PBEsol": 2.8, "RPBE": 1.95}, {"member": "Al(111)", "note": "7:4 cells of Al:CoSi2, with their closest rows 19° apart and strains of up to 0.3%.", "r²SCAN": 1.94, "PBEsol": 1.99, "RPBE": 1.5}, {"member": "Al-terminated CuAl2(110)", "note": "4:7 cells of CuAl2:CoSi2, with their closest rows 9° apart and strains of up to 1.8%. The given form has 9 atoms added to the lower CuAl2's perfect face. That takes diffusion, so a real interface needn't reach it. The lower CuAl2 is Al-terminated as cut and when bare, but here its first layer is 7 Al + 1 Cu.", "r²SCAN": 2.15, "PBEsol": 2.25, "RPBE": 1.62}, {"member": "Al3Sc(111)", "note": "3:7 cells of Al3Sc:CoSi2, with their closest rows 11° apart and strains of up to 0.3%.", "r²SCAN": 2.31, "PBEsol": 2.46, "RPBE": 1.85}, {"member": "C54 TiSi2(001)", "note": "7:4 cells of CoSi2:TiSi2, with their closest rows 10° apart and strains of up to 2.3%.", "r²SCAN": 2.46, "PBEsol": 2.63, "RPBE": 1.97}, {"member": "Co(0001)"}, {"member": "CoAl(110)"}, {"member": "CoSi(001)", "note": "5:3 cells of CoSi2:CoSi, with their closest rows 7° apart and strains of up to 2.5%.", "r²SCAN": 2.51, "PBEsol": 2.88, "RPBE": 2.09}, {"member": "Ir(111)", "note": "13:7 cells of Ir:CoSi2, with their closest rows 5° apart and strains of up to 0.7%.", "r²SCAN": 3.88, "PBEsol": 4.04, "RPBE": 3.17}, {"member": "IrAl(110)", "note": "8:8 cells of CoSi2:IrAl, with their closest rows 9° apart and strains of up to 2.3%.", "r²SCAN": 2.66, "PBEsol": 2.82, "RPBE": 2.12}, {"member": "Mo(110)", "note": "15:8 cells of Mo:CoSi2, with their closest rows 5° apart and strains of up to 2.4%.", "r²SCAN": 3.63, "PBEsol": 3.83, "RPBE": 3.07}, {"member": "MoSi2(110)", "note": "4:3 cells of CoSi2:MoSi2, with their closest rows 0° apart and strains of up to 2.2%.", "r²SCAN": 2.4, "PBEsol": 2.7, "RPBE": 1.99}, {"member": "N-terminated rock-salt TaN(111)", "note": "13:9 cells of TaN:CoSi2, with their closest rows of metal or Si atoms 14° apart and strains of up to 0.3%. At the TaN's face with the upper CoSi2, 4 of the outer plane's 13 Ta atoms in a repeat lie 1.8 to 2.5 Å out from their sites, beyond the outer N plane's mean height. So that face is N-terminated only as it was cut. In single points by PBEsol, a form with whole crystals is lower. Its work is counted to the lower of two forms of the bare TaN, rebuilt or as cut, and so needn't be that of a quick cleavage. No cut within the TaN was tried, and one may be weaker.", "r²SCAN": 1.11, "PBEsol": 0.92, "RPBE": 0.71}, {"member": "NiAl(110)", "note": "8:8 cells of NiAl:CoSi2, with their closest rows 9° apart and strains of up to 2.8%.", "r²SCAN": 2.52, "PBEsol": 2.68, "RPBE": 2.0}, {"member": "NiSi(010)", "note": "9:4 cells of CoSi2:NiSi, with their closest rows 14° apart and strains of up to 2.3%.", "r²SCAN": 2.56, "PBEsol": 2.72, "RPBE": 1.98}, {"member": "Rh(111)", "note": "13:7 cells of Rh:CoSi2, with their closest rows 5° apart and strains of up to 1.3%.", "r²SCAN": 4.02, "PBEsol": 4.25, "RPBE": 3.35}, {"member": "RhAl(110)", "note": "8:8 cells of CoSi2:RhAl, with their closest rows 9° apart and strains of up to 2.0%.", "r²SCAN": 2.6, "PBEsol": 2.76, "RPBE": 2.06}, {"member": "Ru(0001)", "note": "13:7 cells of Ru:CoSi2, with their closest rows 5° apart and strains of up to 1.0%.", "r²SCAN": 3.91, "PBEsol": 4.14, "RPBE": 3.24}, {"member": "RuAl(110)", "note": "8:8 cells of RuAl:CoSi2, with their closest rows 9° apart and strains of up to 2.1%.", "r²SCAN": 3.32, "PBEsol": 3.49, "RPBE": 2.72}, {"member": "Si-terminated NiSi2(111)", "note": "3:3 cells of CoSi2:NiSi2, with their closest rows 0° apart and strains of up to 0.7%.", "r²SCAN": 3.03, "PBEsol": 3.11, "RPBE": 2.32}, {"member": "Ta(110)", "note": "8:5 cells of Ta:CoSi2, with their closest rows 25° apart and strains of up to 0.8%.", "r²SCAN": 3.83, "PBEsol": 3.91, "RPBE": 3.21}, {"member": "Ta-terminated rock-salt TaN(111)", "note": "13:9 cells of TaN:CoSi2, with their closest rows of metal or Si atoms 14° apart and strains of up to 0.3%. These values are for the TaN's ideal Ta face. The lowest form that we found with N moved out from beneath such a face (3 N, where each plane has 13 sites) is 0.17 J/m² lower in r²SCAN (4% of that interface's work). Parting that form where it has such N takes 2.98 J/m² in r²SCAN, counted to bare TaN that keeps the moved N, and not to the ideal bare face, which mostly lies higher.", "r²SCAN": 4.01, "PBEsol": 4.17, "RPBE": 3.41}, {"member": "Ti(0001)", "note": "12:7 cells of Ti:CoSi2, with their closest rows 11° apart and strains of up to 1.1%.", "r²SCAN": 3.83, "PBEsol": 4.1, "RPBE": 3.25}, {"member": "W(110)", "note": "12:7 cells of W:CoSi2, with their closest rows 24° apart and strains of up to 1.4%.", "r²SCAN": 3.89, "PBEsol": 4.07, "RPBE": 3.3}, {"member": "WSi2(110)", "note": "4:3 cells of CoSi2:WSi2, with their closest rows 0° apart and strains of up to 2.3%.", "r²SCAN": 2.45, "PBEsol": 2.72, "RPBE": 2.02}]}]}